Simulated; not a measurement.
{"formula": "Sr2ZnSi2O7", "space_group": "P-42_1m", "property": "band gap", "method": {"name": "HSE06, without phonons or spin–orbit coupling, but for the values that name the coupling", "program": "dft"}, "values": {"band_gap_eV": 5.81, "gap_type": "indirect", "valence_top_at": "Z", "conduction_bottom_at": "Γ", "least_direct_gap_eV": 6.23, "least_direct_gap_at": "Γ", "band_gap_with_spin_orbit_eV": 5.81}, "structure": {"cell": {"a": 8.003, "c": 5.169}, "sites": [["Sr", "4e", 0.1655, 0.6655, 0.493], ["Zn", "2a", 0, 0, 0], ["Si", "4e", 0.3612, 0.8612, 0.0528], ["O", "2c", 0, 0.5, 0.8395], ["O", "4e", 0.3603, 0.8603, 0.7432], ["O", "8f", 0.0799, 0.1903, 0.8012]], "relaxed_in": "r²SCAN", "starting_structure": "a calculated one from the Materials Project"}, "ground_state": {"method": "r²SCAN", "program": "dft", "energy_above_hull_meV_per_atom": 0, "band_gap_eV": 4.59, "magnetic_order": "none"}, "notes_on_the_results": {"notes": ["Spin–orbit coupling doesn't change the gap in r²SCAN on this structure, and so is taken not to change HSE06's."], "on_the_method": {"known_error": "In our tests on crystals other than halides to which it gave 4 to 6 eV, HSE06 missed 14 measured band gaps by 0.4 eV on average, nearly always too narrow, and 28 edges of absorption by as much, either way."}}, "run_times": {"this_property": ["HSE06 single point (24 atoms, 16 k-points): 48 s on 16 vCPUs (AMD EPYC).", "r²SCAN+SOC single point with band energies (24 atoms, 24 k-points, with a search for the band edges): 3.6 min on 16 vCPUs (AMD EPYC).", "Together these used 71 vCPU-minutes.", "Of these, the runs added for a study of the band edges with spin–orbit coupling used 58 vCPU-minutes."]}}